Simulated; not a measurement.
{"formula": "CaAgSn", "space_group": "Imm2", "property": "orbital make-up of the electronic states", "method": {"name": "r²SCAN, with Löwdin's projections of the states", "program": "our DFT code", "known_error": "In our tests on 61 crystals, our DFT code and VASP agreed within 0.05 eV on a centre and 1 point on a share nine times in ten, but another choice of orbitals often changes a share by 10 to 60% of itself, and typically moves a centre by 0.1 eV, or by 0.3 for an early metal's d and 0.7 for a metal's p."}, "notes": ["Our DFT code projects the states on free atoms' orbitals, made orthogonal by Löwdin's method, and our own script averages over energy, so counts and shares are approximate.", "A shell's centre is the mean energy of the middle 80% of its filled states, over all its element's atoms, and its marks are the means around their 10% and 90% points. Its count includes its share of the bonds, so a formally empty shell has one too.", "Energies are from the Fermi level, and states are counted down to −12 eV, or −17 for Sn 5s and Sn 5p. A shell may have gaps between its marks, so its centre is a mean and needn't be a level. Weight in a distant band can pull a mark far out, and the centre too.", "Densities of states are of both spins, and are converged to about 5%, except beside narrow peaks and in dips. Those at the Fermi level are averaged over about 0.1 eV, so beside a steep edge they take in its tail.", "The rest of the states lies in shells that aren't named, such as most elements' outer s, or in no orbital, as between the atoms. Most metals' empty p shells aren't projected on, so their neighbours' counts and shares take in part of that weight.", "The empty d shell of Ca is projected on for the shares, and not for the counts.", "The d shell of Ca is wide enough to take in part of the neighbours' states, so its weight at the Fermi level can be too high.", "These states are calculated without spin–orbit coupling, which would split Sn 5p."], "structure": {"cell": {"a": 4.805, "b": 22.199, "c": 8.311}, "sites": [["Ca", "2a", 0, 0, 0], ["Ca", "2b", 0, 0.5, 0.0282], ["Ca", "4d", 0, 0.1656, 0.0328], ["Ca", "4d", 0, 0.3343, 0.9948], ["Ag", "4d", 0, 0.08, 0.3469], ["Ag", "4d", 0, 0.2432, 0.6796], ["Ag", "4d", 0, 0.3966, 0.3442], ["Sn", "4d", 0, 0.0761, 0.6815], ["Sn", "4d", 0, 0.2593, 0.3476], ["Sn", "4d", 0, 0.4307, 0.6759]], "relaxed_in": "r²SCAN", "starting_structure": "a calculated one from the Alexandria database"}, "values": {"filled_shells": {"Ag 4d": {"electrons_per_atom": 9.8, "centre_eV": -4.86, "lower_mark_eV": -5.2, "upper_mark_eV": -4.2}, "Sn 5s": {"electrons_per_atom": 1.6, "centre_eV": -7.25, "lower_mark_eV": -8.5, "upper_mark_eV": -3.0}, "Sn 5p": {"electrons_per_atom": 3.7, "centre_eV": -1.92, "lower_mark_eV": -4.9, "upper_mark_eV": -0.4}}, "states_at_the_fermi_level_per_eV_per_atom": 0.25, "mean_states_per_eV_per_atom_in_ranges_from_the_fermi_level": {"−1.5 to 0 eV": 0.54, "−0.3 to 0 eV": 0.38, "0 to 0.3 eV": 0.17, "0 to 1.5 eV": 0.26}, "shares_at_the_fermi_level_percent": {"Sn 5p": 58, "Ca 3d": 26, "Ag 4d": 7, "Sn 5s": 2, "the rest": 8}, "states_at_the_fermi_level_per_eV_per_atom_of_its_element": {"Ca 3d": 0.2, "Ag 4d": 0.051, "Sn 5s": 0.012, "Sn 5p": 0.43}}, "ground_state": {"method": "r²SCAN", "program": "our DFT code", "energy_above_hull_meV_per_atom": 0, "magnetic_order": "none"}, "notes_on_the_results": {"notes": ["Within 1.5 eV of the Fermi level the density of states, per eV and atom and averaged over about 0.1 eV, is highest (0.66) at −0.45 eV. It stays above half of that from −2.12 to −0.08 eV, which reaches beyond those 1.5 eV. Within 1.5 eV of the Fermi level it is lowest (0.072) at +0.65 eV."]}, "run_times": {"this_property": ["Our DFT code, r²SCAN single point with density of states, 2 runs (18 atoms, 8×8×8 k-mesh, 14×14×14 k-mesh for the density of states): 10 to 16 min each on 16 vCPUs (Intel Xeon).", "Of these, the runs added for the analysis of the shells (methods run: r²SCAN) used 2.7 vCPU-hours.", "Of these, the runs added for the analysis of the Fermi level (methods run: r²SCAN) used 4.2 vCPU-hours.", "A calculation may also rest on runs that weren't added for it."]}}